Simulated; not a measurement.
{"formula": "HfP2S8", "space_group": "C2/m", "property": "spin–orbit splittings at the band edges", "method": {"name": "r²SCAN with spin–orbit coupling", "program": "dft", "known_error": "In our tests on 11 semiconductors with no atom heavier than tellurium, r²SCAN's split-off energies were typically 5% under the measured ones (in Carrier and Wei, arXiv:cond-mat/0403409), while its gaps are usually too narrow, and its spin splittings have had only one test against measurement (Sakano et al., arXiv:1205.3005)."}, "notes": ["The bands, and so the gap, were made self-consistent with spin–orbit coupling, with no atom moved.", "The crystal has an inversion, which with time reversal keeps every level twofold, so no band's spins are split.", "Coordinates of k are in the reciprocal axes of the conventional cell."], "caution": "The crystal's structure or ground state is in some doubt; see the notes after the results.", "values": {"r²SCAN_gap_without_the_coupling_eV": 1.03, "r²SCAN_gap_with_the_coupling_eV": 1.03, "valence_top_at": "zone-boundary point k = (0, 0, 0.5)", "conduction_bottom_at": "zone-boundary point k = (0, 1, 0.5)", "valence_spin_splitting_meV": 0, "valence_spin_splitting_coefficient_α_eV_Å": 0, "conduction_spin_splitting_meV": 0, "conduction_spin_splitting_coefficient_α_eV_Å": 0}, "structure": {"cell": {"a": 9.257, "b": 10.051, "c": 5.706, "beta": 94.97}, "sites": [["Hf", "2a", 0, 0, 0], ["P", "4i", 0.2213, 0, 0.436], ["S", "4i", 0.2383, 0, 0.7901], ["S", "4i", 0.439, 0, 0.3355], ["S", "8j", 0.1253, 0.1649, 0.2822]], "relaxed_in": "r²SCAN+rVV10", "starting_structure": "a calculated one from the Alexandria database"}, "ground_state": {"method": "r²SCAN+rVV10", "program": "dft", "energy_above_hull_meV_per_atom": 89, "magnetic_order": "none"}, "notes_on_the_results": {"notes": ["Without the coupling, neither edge is a threefold level that lies clear of the other bands, so no split-off energy is given.", "The remaining notes are on the crystal's structure and ground state.", "Another structure of this formula, one built by analogy with a form of NbP₂S₈, in space group P-4n2, lies 86 meV per atom below the crystal.", "At its size, the gap in r²SCAN+rVV10 is typically 20 to 40% too narrow, by our tests, and can be under half the real one."]}, "run_times": {"this_property": ["r²SCAN single point, 2 runs (11 atoms): 7 s (36 k-points) and 16 s (160 k-points) on 4 vCPUs (AMD EPYC).", "r²SCAN single point with band energies (11 atoms, 36 k-points, bands at 85 k-points): 9 s on 16 vCPUs (AMD EPYC).", "r²SCAN single point with band energies (11 atoms, 36 k-points, bands at 10 k-points): 29 s on 4 vCPUs (Intel Xeon).", "r²SCAN+SOC single point with band energies (11 atoms, 36 k-points, with a search for the band edges over many further k-points): 10 s on 16 vCPUs (AMD EPYC).", "Together these used 8.5 vCPU-minutes."]}}